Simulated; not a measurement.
{"formula": "SnF4", "space_group": "I4_1/a", "property": "phonon spectrum", "method": {"name": "harmonic phonons by finite displacements in r²SCAN", "program": "The DFT code for the forces and phonopy 4.13 for the interpolation, with our own scripts for the force constants and sums", "known_error": "In our tests of r²SCAN on insulators without moments, the highest optical frequency at Γ, without any longitudinal shift, was typically 1.3% from the measured one (91 crystals) and the entropy at 298 K 1.2% (62), with nine in ten within about 6 and 4%, but one soft polar mode was 30% too low."}, "notes": ["The force constants are from frozen waves at 10 distinct wavevectors, on a superlattice that is at least 13 Å across.", "The LO–TO splitting is from Born charges and ε∞ found by perturbation theory with r²SCAN.", "The sums over the modes are given whether or not the crystal survives to each temperature, and leave out anharmonicity and thermal expansion.", "An instability between the calculated wavevectors could be missed, as could a weak one to a uniform strain.", "The Debye temperature is that of a Debye spectrum with the same mean frequency, and can lie far from the usual one, which rests on the sound waves.", "The dispersion's lines are in the reciprocal axes of the conventional cell, and run from Γ up to the wave that doubles the primitive cell. At ζ = 0 the longitudinal modes have their shift for that direction.", "Wavevectors q are in the reciprocal axes of the conventional cell.", "The values leave out spin–orbit coupling.", "The remaining notes are on the crystal's structure and ground state.", "The gap of a halide in r²SCAN is typically 25 to 35% too narrow, by our tests."], "structure": {"origin_choice": 2, "cell": {"a": 4.906, "c": 9.774}, "sites": [["Sn", "4a", 0, 0.25, 0.125], ["F", "16f", 0.1718, 0.0465, 0.3019]], "relaxed_in": "r²SCAN", "starting_structure": "a calculated one from the Alexandria database"}, "values": {"has_imaginary_modes": false, "highest_frequency_cm-1": 553, "optical_frequencies_at_gamma_cm-1": [172, 179, 179, 183, 183, 203, 217, 217, 228, 274, 277, 288, 310, 336, 336, 383, 393, 393, 439, 453, 453, 461, 497, 501, 529, 529, 551], "frequencies_at_zone_boundary_cm-1": {"q = (1/2, 0, 1/2)": [48, 69, 117, 150, 150, 174, 190, 195, 196, 214, 236, 253, 265, 281, 298, 318, 325, 351, 357, 404, 412, 433, 462, 480, 495, 510, 519, 522, 532, 552], "q = (0, 0, 1)": [69, 69, 102, 102, 163, 163, 164, 164, 226, 226, 241, 241, 286, 286, 292, 292, 353, 353, 389, 389, 403, 403, 487, 487, 502, 502, 529, 529, 541, 541], "q = (1/2, 1/2, 0)": [77, 77, 126, 126, 170, 170, 192, 192, 196, 196, 251, 251, 266, 266, 313, 313, 332, 332, 403, 403, 416, 416, 472, 472, 502, 502, 518, 518, 537, 537]}, "dispersion_cm-1": {"(ζ, 0, 0)": {"ζ = 0": [0, 0, 0, 172, 179, 183, 183, 203, 217, 217, 219, 228, 274, 277, 288, 310, 336, 362, 383, 393, 393, 439, 453, 461, 497, 501, 529, 529, 546, 551], "ζ = 1/2": [50, 69, 97, 142, 152, 164, 192, 202, 207, 211, 236, 254, 258, 270, 293, 320, 346, 353, 364, 382, 424, 429, 463, 481, 495, 510, 517, 530, 530, 549], "ζ = 1": [69, 69, 102, 102, 163, 163, 164, 164, 226, 226, 241, 241, 286, 286, 292, 292, 353, 353, 389, 389, 403, 403, 487, 487, 502, 502, 529, 529, 541, 541]}, "(ζ, ζ, 0)": {"ζ = 0": [0, 0, 0, 172, 179, 183, 183, 203, 217, 217, 219, 228, 274, 277, 288, 310, 336, 362, 383, 393, 393, 439, 453, 461, 497, 501, 529, 529, 546, 551], "ζ = 1/4": [53, 60, 78, 162, 163, 179, 187, 196, 200, 208, 230, 246, 275, 280, 281, 325, 335, 351, 382, 395, 409, 433, 463, 464, 500, 503, 520, 527, 538, 548], "ζ = 1/2": [77, 77, 126, 126, 170, 170, 192, 192, 196, 196, 251, 251, 266, 266, 313, 313, 332, 332, 403, 403, 416, 416, 472, 472, 502, 502, 518, 518, 537, 537]}, "(0, 0, ζ)": {"ζ = 0": [0, 0, 0, 172, 179, 179, 183, 183, 203, 217, 217, 274, 277, 288, 303, 336, 336, 374, 383, 393, 393, 439, 453, 453, 497, 501, 529, 529, 538, 551], "ζ = 1/2": [41, 41, 94, 142, 142, 184, 184, 196, 203, 220, 220, 266, 286, 291, 305, 305, 314, 375, 375, 399, 399, 424, 473, 473, 499, 502, 529, 529, 538, 547], "ζ = 1": [69, 69, 102, 102, 163, 163, 164, 164, 226, 226, 241, 241, 286, 286, 292, 292, 353, 353, 389, 389, 403, 403, 487, 487, 502, 502, 529, 529, 541, 541]}}, "density_of_states": {"bin_width_cm-1": 40, "percent_of_modes": [1, 6, 3, 5, 12, 9, 10, 7, 8, 5, 8, 6, 9, 11]}, "mean_frequency_cm-1": 317, "mean_frequency_by_element_cm-1": {"Sn": 206, "F": 345}, "debye_temperature_of_the_mean_frequency_K": 608, "widest_gap_cm-1": 14, "branch_groups": [{"branches": 22, "range_cm-1": [0, 439], "kinetic_energy_percent": {"F": 76, "Sn": 24}}, {"branches": 2, "range_cm-1": [453, 487], "kinetic_energy_percent": {"F": 89, "Sn": 11}}, {"branches": 6, "range_cm-1": [495, 553], "kinetic_energy_percent": {"F": 93}}], "zero_point_energy_meV_per_atom": 58.9, "vibrational_free_energy_meV_per_atom": {"50 K": 59, "100 K": 57, "200 K": 48, "298 K": 30, "600 K": -61, "1000 K": -239}, "vibrational_entropy_J_per_K_mol_atoms": {"50 K": 1.4, "100 K": 5.0, "200 K": 13.4, "298 K": 20.7, "600 K": 36.2, "1000 K": 48.5}, "isochoric_heat_capacity_J_per_K_mol_atoms": {"50 K": 2.8, "100 K": 8.1, "200 K": 16.3, "298 K": 20.1, "600 K": 23.6, "1000 K": 24.4}, "isochoric_specific_heat_at_298_K_J_per_g_K": 0.517, "mean_on_site_force_constant_N_per_m": {"Sn": 428, "F": 154}, "rms_displacement_along_one_axis_at_298_K_Å": {"Sn": 0.081, "F": 0.1}, "rms_displacement_along_one_axis_at_0_K_Å": {"Sn": 0.034, "F": 0.058}, "rms_displacement_by_axis_at_298_K_Å": {"Sn": {"c": 0.071, "perpendicular to c": 0.086}, "F": {"c": 0.095, "perpendicular to c": 0.102}}}, "measured": ["Measured on SnF4 (I4/mmm): standard entropy 115 J/(mol K) (298.15 K)."], "ground_state": {"method": "r²SCAN", "program": "dft", "energy_above_hull_meV_per_atom": 21, "magnetic_order": "none"}, "notes_on_the_results": {"notes": ["The optical frequencies at Γ are without the shift of the longitudinal modes, which takes none above the highest.", "The zone's boundary is listed only where a wave doubles the cell. The softest mode there has 67% of its kinetic energy on Sn and 33% on F, and moves the atoms mostly perpendicular to c.", "The remaining notes are on the crystal's structure and ground state.", "The crystal's relaxation began in space group C2/c with 10 atoms in the primitive cell, and ended within 0.03 Å of the higher symmetry of space group I4_1/a.", "The crystal lies 21 meV per atom above another structure of this formula, a measured one (COD 1528582) in space group I4/mmm."]}, "run_times": {"this_property": ["r²SCAN single point, 37 runs: from 12 s (10 atoms, 128 k-points) to 53 s (20 atoms, 64 k-points) on 4 vCPUs (Intel Xeon), summing to 18 min.", "r²SCAN single point, 47 runs (40 atoms, 32 k-points): 19 to 48 s each on 16 vCPUs (Intel Xeon), summing to 22 min.", "r²SCAN DFPT permittivity and Born charges with their ground state (10 atoms, 75 k-points, 144-point k-mesh for the field's response in a reduced basis, 288-point k-mesh for the sum of the electric susceptibility): 91 s on 16 vCPUs (Intel Xeon).", "phonopy, phonon spectrum and thermal properties from given force constants (10 atoms): 8 s on 4 vCPUs (AMD EPYC).", "phonopy, phonon density of states from given force constants (10 atoms): 5 s on 4 vCPUs (AMD EPYC).", "phonopy, phonon dispersion from given force constants (10 atoms): 2 s on 4 vCPUs (AMD EPYC).", "Together these used 7.4 vCPU-hours."]}}